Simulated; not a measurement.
{"formula": "Sr2Ru2Ge2C", "space_group": "C2/m", "property": "plasma frequency and Fermi velocity", "method": {"name": "r²SCAN", "program": "The DFT code and BoltzTraP2 26.3.1", "known_error": "In our tests on 28 metals, its plasma frequencies missed the measured ones by 13% in the median and were mostly too high, most of all in the magnets Fe and FeSn, at 1.7 and 2.6 times the measured."}, "notes": ["BoltzTraP2 interpolated the bands from 1014 irreducible k-points. The sums over the Fermi surface are at 300 K, without spin–orbit coupling. The plasma frequency is Drude's, unscreened. All electrons are taken to have one mean free path λ, which isn't calculated. Correlations that make electrons heavier are left out."], "values": {"plasma_frequency_eV": 3.37, "rms_fermi_velocity_1e5_m_per_s": 5.37, "resistivity_times_mean_free_path_1e-16_ohm_m2": 24.2, "lowest_plasma_frequency_eV": 2.14, "highest_plasma_frequency_eV": 4.2, "resistivity_times_mean_free_path_along_best_axis_1e-16_ohm_m2": 15.9, "resistivity_times_mean_free_path_along_worst_axis_1e-16_ohm_m2": 56.0}, "structure": {"cell": {"a": 11.395, "b": 4.23, "c": 7.451, "beta": 127.21}, "sites": [["Sr", "4i", 0.4392, 0, 0.6948], ["Ru", "4i", 0.189, 0, 0.0796], ["Ge", "4i", 0.1831, 0, 0.7434], ["C", "2a", 0, 0, 0]], "relaxed_in": "r²SCAN", "starting_structure": "a calculated one from the Alexandria database"}, "ground_state": {"method": "r²SCAN", "program": "dft", "energy_above_hull_meV_per_atom": 0, "magnetic_order": "none"}, "notes_on_the_results": {"notes": ["The plasma frequency is 4.20 eV along b, 3.44 at 9° from the normal to the bc plane and 2.14 at 9° from c, with a root mean square of 3.37. On their own k-mesh, these sums have 0.31 states per eV and atom at the Fermi level.", "The resistivity times λ is 15.9 × 10⁻¹⁶ Ω m² along b, 23.1 at 10° from the normal to the bc plane and 56.0 at 10° from c, with a harmonic mean of 24.2."]}, "run_times": {"this_property": ["r²SCAN single point with band energies, 5 runs (7 atoms, 360 k-points): from 9 s (bands at 137 k-points) to 19 s (bands at 1,014 k-points) on 16 vCPUs (AMD EPYC), summing to 68 s.", "BoltzTraP2, band interpolation and Boltzmann transport, 3 runs (7 atoms, 4 bands): from 5 s (137 irreducible k-points) to 9 s (1,014 irreducible k-points) on 4 vCPUs (AMD EPYC), summing to 20 s.", "Together these used 19 vCPU-minutes."]}}